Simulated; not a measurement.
{"formula": "KNa2Sb", "space_group": "Fm-3m", "property": "refractive index and optical absorption", "method": {"name": "r²SCAN+rVV10 by independent particles, moved to HSE06's gap, without excitons, local fields, phonons or spin–orbit coupling", "program": "dft", "known_error": "In our tests on 54 crystals with direct gaps over 1.2 eV, it missed the refractive index measured below the gap by 3% on average, while Abbe numbers were about a quarter too high, and absorption near the edge was often only half the measured."}, "notes": ["The onsets share the error of HSE06's gap. In our tests on 150 semiconductors to which it gave 1 to 4 eV, HSE06 missed the measured gap by 0.3 eV on average, and was up to about 1 eV too narrow in ionic ones.", "The remaining notes are on the crystal's structure and ground state.", "The gap in r²SCAN+rVV10 is typically 20 to 30% too narrow, by our tests.", "With spin–orbit coupling a gap in r²SCAN+rVV10 is usually too narrow, so it needn't be nearer the real one than the gap without."], "caution": "Some of these results are doubtful; see the notes after them.", "values": {"refractive_index_at_long_wavelengths": 2.69, "electronic_permittivity": 7.23, "refractive_index_at_589_nm": 3.25, "abbe_number": null, "onset_of_direct_absorption_at_1_per_μm_eV": 1.54, "onset_above_band_gap_eV": 0.04, "onset_of_direct_absorption_at_10_per_μm_eV": 2.61, "direct_absorption_at_589_nm_per_μm": 4.9, "efficiency_of_an_ideal_solar_cell_0.5_μm_thick_by_direct_absorption_percent": 29.7}, "structure": {"cell": {"a": 7.669}, "sites": [["K", "4a", 0, 0, 0], ["Na", "8c", 0.25, 0.25, 0.25], ["Sb", "4b", 0.5, 0.5, 0.5]], "relaxed_in": "r²SCAN+rVV10", "starting_structure": "a calculated one from the Materials Project"}, "ground_state": {"method": "r²SCAN+rVV10", "program": "dft", "energy_above_hull_meV_per_atom": 0, "magnetic_order": "none"}, "notes_on_the_results": {"notes": ["Every transition is moved up by 0.01 eV, which makes the least direct gap 1.50 eV, as in HSE06. That is also its band gap.", "The transition across r²SCAN+rVV10's least direct gap, at Γ, is allowed: its Kane energy 2|p|²/m is 9.63 eV, as a mean over polarisations. That is summed over the 3 transitions within about 0.03 eV of the lowest.", "Up to 8 eV, the mean ε₂, smoothed, has peaks of 19 at 3.2 eV, 9.6 at 4.7 eV and 1.0 at 7.7 eV.", "Light of 589 nm lies above the direct gap, so the index there is the real part of a complex one, which we haven't tested and which can change fast with the wavelength. The index rises by 0.5463 from 656 to 486 nm, for an Abbe number of 4.1, which doesn't count, since the crystal absorbs at or near those wavelengths.", "Sunlight (AM1.5G) offers 29.0 mA/cm² above the band gap of 1.50 eV, of which a film 500 nm thick on a mirror, with no reflection at its front, absorbs 26.9. With only the radiative loss of a perfect absorber with that gap, a film's efficiency would be 29.7%.", "Spin–orbit coupling, which is left out, narrows the least direct gap by 0.19 eV, and may move the onsets by as much. The absorption at 589 nm could then be much stronger."]}, "run_times": {"this_property": ["HSE06 single point with band energies (4 atoms, 5×5×5 k-mesh, bands at 1 k-point): 8 s on 16 vCPUs (AMD EPYC).", "r²SCAN+rVV10 single point with independent-particle optics, 2 runs (4 atoms, 5×5×5 k-mesh): 7 s (1 k-point for the optics, 7 empty bands) and 13 s (21 empty bands) on 4 vCPUs (AMD EPYC).", "Together these used 3.5 vCPU-minutes."]}}